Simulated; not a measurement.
{"formula": "Ba2CaCuV2F14", "space_group": "C2/c", "property": "surface energy and band edges", "of": {"face": "(3 1 0)", "termination": "3 F, with F at 0.16 Å beneath it as cut"}, "method": {"name": "r²SCAN+U (U = 1 eV on V) on a slab", "program": "dft"}, "notes": ["The cut breaks 8.9 Ba–F (2.67 to 3.21 Å), 2.5 Ca–F (2.34 to 2.52 Å), 2.5 Cu–F (1.95 to 2.41 Å) and 1.3 V–F (1.90 Å) bonds per nm², for the two new faces together.", "In the slab, the orbitals that have a U started from the crystal's own filling. The free atoms were slightly shaken. The outer ions' other fillings weren't searched, and one may lie lower.", "The slab is bare and stoichiometric. A learned potential (PET-OMat) chose its cut and starting positions, from which r²SCAN+U relaxed it.", "The remaining notes are on the crystal's structure and ground state.", "r²SCAN+U can choose the wrong magnetic order, or give one to a crystal that really has none."], "caution": "Some of these results are doubtful; see the notes after them.", "structure": {"cell": {"a": 13.809, "b": 5.368, "c": 14.812, "beta": 91.93}, "sites": [["Ba", "8f", 0.1893, 0.4332, 0.1225], ["Ca", "4e", 0, 0.9202, 0.25], ["Cu", "4a", 0, 0, 0], ["V", "8f", 0.1208, 0.4769, 0.3761], ["F", "8f", 0.0085, 0.4263, 0.6553], ["F", "8f", 0.0522, 0.0668, 0.1167], ["F", "8f", 0.0839, 0.2876, 0.4852], ["F", "8f", 0.1218, 0.205, 0.292], ["F", "8f", 0.1379, 0.2377, 0.9547], ["F", "8f", 0.1597, 0.2976, 0.7761], ["F", "8f", 0.2473, 0.0905, 0.5941]], "relaxed_in": "r²SCAN+U (U = 1 eV on V)", "starting_structure": "a calculated one from the Materials Project", "slab": {"atoms": 120, "thickness_A": 10.5, "surface_cell": {"a": 10.61, "b": 14.81, "gamma": 91.3}}}, "values": {"surface_energy_J_per_m2": null, "ionisation_energy_eV": null, "electron_affinity_eV": null}, "ground_state": {"method": "r²SCAN+U", "program": "dft", "energy_above_hull_meV_per_atom": 0, "magnetic_order": "ferrimagnetic", "kind_of_order_is_decided_in_this_method": false}, "notes_on_the_results": {"notes": ["The slab, or the cell that it's set against, may not have kept the crystal's state of spins and orbitals. So its figures are unreliable, and none is given as a value.", "The remaining notes are on the crystal's structure and ground state.", "The magnetic order is undecided, since the lowest states are too close to rank with confidence.", "The crystal has moments on Cu, which has no U, and in our tests on such compounds the gap in r²SCAN+U was typically a third of HSE06's."], "on_the_method": {"known_error": "None applies, since it gives no value."}}, "run_times": {"this_property": ["The learned potential PET-OMat, first guess at the structure, which DFT may not use (40 atoms): 8 s on 4 vCPUs (AMD EPYC).", "The learned potential PET-OMat, screening and relaxations of candidate slabs, 5 runs: from 10 s (at most 96 atoms) to 15 min (at most 200 atoms, 13 faces) on 16 vCPUs (AMD EPYC), summing to 28 min.", "r²SCAN+U relaxation in a fixed cell, 13 runs (spin-polarised): from 2.2 min (40 atoms, 28 k-points, 6 steps) to 42 min (120 atoms, 14 k-points, cell with vacuum, 6 steps) on 16 vCPUs (Intel Xeon), summing to 3.4 h.", "r²SCAN+U relaxation in a fixed cell (120 atoms, 12 k-points, spin-polarised, cell with vacuum, 6 steps): 20 min on 32 vCPUs (Intel Xeon).", "r²SCAN+U single point, 16 runs (spin-polarised): from 35 s (40 atoms, 28 k-points) to 30 min (160 atoms, 8 k-points, cell with vacuum) on 16 vCPUs (Intel Xeon), summing to 2.3 h.", "r²SCAN+U single point, 2 runs (spin-polarised, cell with vacuum): 13 min (120 atoms, 33 k-points) and 56 min (160 atoms, 44 k-points) on 32 vCPUs (Intel Xeon).", "r²SCAN+U single point with band energies, 2 runs (spin-polarised): 22 s (40 atoms, 15 k-points, bands at 1 k-point) and 14 min (80 atoms, 24 k-points, bands at 29 k-points, cell with vacuum) on 16 vCPUs (Intel Xeon).", "HSE06 single point with band energies (40 atoms, 15 k-points, bands at 2 k-points, spin-polarised): 2.7 min on 32 vCPUs (Intel Xeon).", "Together these used 150 vCPU-hours.", "These runs were for 6 cuts of its faces together."]}}